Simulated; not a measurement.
{"formula": "La2MgZn16", "space_group": "R3m", "property": "relaxed structure and formation energy", "method": {"name": "r²SCAN", "program": "dft", "known_error": "On alloys and other crystals with few anions or none in our tests, it missed measured formation enthalpies by 0.05 eV per atom and volumes by 1.5% on average."}, "notes": ["A learned potential took the relaxation's first steps, and DFT finished it. No distortion of lower symmetry was looked for, except any that an order of spins or orbitals brings, so the crystal may be unstable against one.", "The hull is built from a list of measured and predicted phases of these elements, in the same method. Most of those were relaxed by a learned potential and then loosely by DFT, which in a few left the potential's cell as it was.", "The states at the Fermi level are averaged over about 0.1 eV.", "A label such as La1 counts that element's sites, in the structure's order.", "The formation energy is relative to double hcp La, hcp Mg and hcp Zn.", "Our list of phases has no other structure of this formula, so none was compared."], "structure": {"cell": {"a": 9.062, "c": 13.279}, "sites": [["La", "3a", 0, 0, 0], ["La", "3a", 0, 0, 0.3215], ["Mg", "3a", 0, 0, 0.567], ["Zn", "3a", 0, 0, 0.768], ["Zn", "9b", 0.1638, 0.8362, 0.1486], ["Zn", "9b", 0.1683, 0.8317, 0.4942], ["Zn", "9b", 0.1697, 0.8303, 0.839], ["Zn", "18c", 0.0431, 0.3765, 0.3279]], "relaxed_in": "r²SCAN", "before_relaxation": {"source": "a guess, made by putting other elements into another crystal's structure, and relaxing or resizing it with learned potentials", "space_group": "R3m", "cell": {"a": 9.055, "c": 13.259}, "sites": [["La", "3a", 0, 0, 0], ["La", "3a", 0, 0, 0.3212], ["Mg", "3a", 0, 0, 0.5672], ["Zn", "3a", 0, 0, 0.77], ["Zn", "9b", 0.1637, 0.8363, 0.1478], ["Zn", "9b", 0.1683, 0.8317, 0.4939], ["Zn", "9b", 0.1696, 0.8304, 0.8381], ["Zn", "18c", 0.0426, 0.3758, 0.3273]]}}, "values": {"formation_energy_eV_per_atom": -0.296, "energy_above_hull_meV_per_atom": 0, "cohesive_energy_eV_per_atom": 2.04, "band_gap_eV": 0.0, "states_at_fermi_level_per_eV_per_atom": 0.22, "unenhanced_sommerfeld_coefficient_mJ_per_K2_per_mol_of_atoms": 0.51, "density_g_per_cm3": 7.11, "volume_Å3_per_atom": 16.57, "magnetic_order": "none", "dimensions_of_bonding": 3, "is_polar": true, "nearest_neighbours_Å": {"Zn–Zn": 2.59, "Mg–Zn": 2.67, "La–Zn": 3.08}, "neighbours": {"La1": "19 Zn at 3.08 to 3.46 Å", "La2": "18 Zn at 3.24 to 3.50 Å and 1 Mg at 3.26 Å", "Mg": "13 Zn at 2.67 to 2.91 Å and 1 La at 3.26 Å", "Zn1": "1 Mg at 2.67 Å, 12 Zn (3 at 2.71, 3 at 2.83 and 6 at 2.99 Å) and 1 La at 3.08 Å", "Zn2": "8 Zn at 2.59 to 2.79 Å, 1 Mg at 2.89 Å and 3 La (1 at 3.24, 1 at 3.41 and 1 at 3.45 Å) [distorted icosahedron]", "Zn3": "9 Zn at 2.59 to 2.71 Å, 1 Mg at 2.81 Å and 2 La at 3.46 and 3.50 Å [icosahedron]", "Zn4": "9 Zn at 2.59 to 2.83 Å and 3 La (1 at 3.24, 1 at 3.42 and 1 at 3.44 Å) [distorted icosahedron]", "Zn5": "9 Zn at 2.59 to 2.99 Å, 1 Mg at 2.91 Å and 2 La at 3.23 and 3.24 Å [distorted icosahedron]"}, "lowest_mixture_of_other_formulas": [{"formula": "La3Zn22", "space_group": "I4_1/amd", "share_of_atoms": 0.81, "formation_energy_eV_per_atom": -0.314, "structure_is_from": "the Materials Project"}, {"formula": "MgZn2", "space_group": "P6_3/mmc", "share_of_atoms": 0.134, "formation_energy_eV_per_atom": -0.165, "structure_is_from": "the Materials Project"}, {"formula": "LaMgZn5", "space_group": "Pnma", "share_of_atoms": 0.057, "formation_energy_eV_per_atom": -0.319, "structure_is_by_analogy": true}], "energy_above_that_mixture_meV_per_atom": -2}, "notes_on_the_results": {"notes": ["The relaxed crystal is itself among the listed phases, one built by analogy with a form of Pm₂MgZn₁₆.", "No lower state came from starting with parallel spins."]}, "run_times": {"relaxation_and_ground_state": ["The learned potential PET-MAD, first guess at the structure, which DFT may not use (19 atoms): 13 s on 4 vCPUs (AMD EPYC).", "r²SCAN single point, 2 runs (19 atoms): 19 s (108 k-points, light settings) and 38 s (32 k-points, spin-polarised) on 4 vCPUs (AMD EPYC).", "r²SCAN single point, 3 runs (19 atoms): from 13 s to 32 s (both of those: 108 k-points, spin-polarised, light settings) on 16 vCPUs (AMD EPYC), summing to 62 s.", "r²SCAN relaxation (19 atoms, 112 k-points, 5 steps): 49 s on 16 vCPUs (AMD EPYC).", "r²SCAN single point with band energies (19 atoms, 175 k-points, bands at 95 k-points): 41 s on 16 vCPUs (AMD EPYC).", "Together these used 45 vCPU-minutes."]}}